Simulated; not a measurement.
{"formula": "Pb2PdCl6", "space_group": "P2_1/c", "property": "band gap under pressure", "method": {"name": "r²SCAN+rVV10, from cells of slightly less and more volume with the shape and atoms relaxed, at 0 K", "program": "dft", "known_error": "In our tests of r²SCAN on nine mostly stiff crystals without moments, the gap's dE/d ln V was on average 1.0 eV from the measured one and its dE/dP 7 meV per GPa, though a soft crystal's error per GPa can be many times that."}, "notes": ["The slopes leave out spin–orbit coupling, which can change them.", "The remaining notes are on the crystal's structure and ground state.", "In our tests on compounds of Rh, Ir, Pd, Pt or Au with oxygen or a halogen, the gap in r²SCAN+rVV10 was typically 30 to 50% narrower than HSE06's, which may itself be too wide."], "caution": "Some of these results are doubtful; see the notes after them.", "structure": {"cell": {"a": 8.964, "b": 6.192, "c": 8.146, "beta": 90.85}, "sites": [["Pb", "4e", 0.2785, 0.0508, 0.6208], ["Pd", "2a", 0, 0, 0], ["Cl", "4e", 0.0487, 0.1923, 0.3483], ["Cl", "4e", 0.2457, 0.6106, 0.4717], ["Cl", "4e", 0.4385, 0.1369, 0.3282]], "relaxed_in": "r²SCAN+rVV10", "starting_structure": "a calculated one from the Materials Project"}, "values": {"gap_slope_with_pressure_meV_per_GPa": -22.0, "gap_slope_with_log_volume_eV": 0.68, "least_direct_gap_slope_with_log_volume_eV": 0.64, "hydrostatic_bulk_modulus_GPa": 30.8}, "ground_state": {"method": "r²SCAN+rVV10", "program": "dft", "energy_above_hull_meV_per_atom": 4, "band_gap_eV": 1.6, "band_gap_with_spin_orbit_eV": 1.56, "magnetic_order": "none"}, "notes_on_the_results": {"notes": ["With 2% less and more volume (steps of 0.02 in ln V), and the shape and atoms relaxed, the pressure changes by +0.65 and −0.58 GPa, which is a bulk modulus of 30.8 GPa. Each 1% of volume changes a by 0.34%, b by 0.61% and c by 0.05%, and the angles too.", "The r²SCAN+rVV10 gap changes by −13 meV when squeezed and by +14 meV when stretched, so dE/d ln V is 0.68 eV and dE/dP is −22.0 meV per GPa.", "The least direct gap changes by −12 meV when squeezed and by +13 meV when stretched, so its dE/d ln V is 0.64 eV and its dE/dP is −20.7 meV per GPa.", "A slope of under 1 eV in the volume is within the method's error, so even its sign is unsure."]}, "run_times": {"this_property": ["r²SCAN+rVV10 relaxation in a fixed cell, 7 runs (18 atoms, 90 k-points): from 12 s (1 step) to 38 s (5 steps) on 16 vCPUs (AMD EPYC), summing to 2.9 min.", "r²SCAN+rVV10 single point with band energies, 3 runs (18 atoms, 24 k-points): from 8 s (bands at 36 k-points) to 11 s (bands at 37 k-points) on 16 vCPUs (AMD EPYC), summing to 30 s.", "Together these used 55 vCPU-minutes."]}}